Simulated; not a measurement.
{"formula": "LiIO4", "space_group": "P2_1/c", "property": "phonon spectrum", "method": {"name": "harmonic phonons by finite displacements in r²SCAN", "program": "The DFT code for the forces and phonopy 4.13 for the interpolation, with our own scripts for the force constants and sums", "known_error": "In our tests of r²SCAN on insulators without moments, the highest optical frequency at Γ, without any longitudinal shift, was typically 1.3% from the measured one (91 crystals) and the entropy at 298 K 1.2% (62), with nine in ten within about 6 and 4%, but one soft polar mode was 30% too low."}, "notes": ["The force constants are from frozen waves at 8 distinct wavevectors, on a superlattice that is at least 10 Å across.", "The LO–TO splitting is from Born charges and ε∞ found by perturbation theory with r²SCAN.", "The optical frequencies at Γ are without the shift of the longitudinal modes.", "The sums over the modes are given whether or not the crystal survives to each temperature, and leave out anharmonicity and thermal expansion.", "An instability between the calculated wavevectors could be missed, as could a weak one to a uniform strain.", "The Debye temperature is that of a Debye spectrum with the same mean frequency, and can lie far from the usual one, which rests on the sound waves.", "The dispersion's lines are in the reciprocal axes of the conventional cell, and run from Γ up to the wave that doubles the primitive cell. A point with * is interpolated, which is least sure for the lowest branches, and can make a real mode imaginary. At ζ = 0 the longitudinal modes have their shift for that direction.", "Wavevectors q are in the reciprocal axes of the conventional cell.", "The values leave out spin–orbit coupling.", "The remaining notes are on the crystal's structure and ground state.", "The gap in r²SCAN is typically 20 to 30% too narrow, by our tests."], "caution": "Some of these results are doubtful; see the notes after them.", "values": {"has_imaginary_modes": null, "highest_frequency_cm-1": 905, "optical_frequencies_at_gamma_cm-1": [47, 55, 62, 70, 70, 76, 87, 88, 89, 94, 100, 104, 123, 136, 144, 149, 156, 165, 168, 168, 180, 239, 240, 245, 249, 255, 258, 267, 273, 274, 277, 282, 284, 291, 294, 297, 308, 309, 313, 313, 323, 341, 343, 344, 346, 354, 363, 371, 391, 404, 404, 405, 423, 814, 816, 822, 826, 844, 848, 852, 854, 864, 865, 868, 868, 870, 874, 889, 896], "highest_longitudinal_frequency_at_gamma_cm-1": 905, "frequencies_at_zone_boundary_cm-1": {"q = (1/2, 0, 0)": [22, 38, 55, 63, 66, 68, 73, 79, 82, 83, 89, 95, 96, 96, 106, 117, 128, 139, 139, 154, 162, 165, 165, 177, 235, 236, 244, 250, 252, 253, 254, 262, 273, 278, 283, 283, 291, 292, 293, 307, 318, 318, 326, 339, 340, 343, 357, 357, 357, 368, 375, 387, 396, 401, 422, 436, 817, 820, 825, 826, 842, 851, 851, 858, 862, 866, 868, 869, 879, 882, 893, 905], "q = (0, 1/2, 0)": [32, 32, 38, 38, 60, 60, 72, 72, 76, 76, 89, 89, 97, 97, 109, 109, 137, 137, 162, 162, 168, 168, 170, 170, 244, 244, 246, 246, 258, 258, 266, 266, 276, 276, 286, 286, 295, 295, 302, 302, 314, 314, 322, 322, 340, 340, 348, 348, 379, 379, 383, 383, 399, 399, 434, 434, 818, 818, 826, 826, 846, 846, 856, 856, 863, 863, 870, 870, 879, 879, 897, 897], "q = (1/2, 1/2, 0)": [34, 34, 58, 58, 68, 68, 78, 78, 82, 82, 92, 92, 100, 100, 109, 109, 131, 131, 145, 145, 169, 169, 174, 174, 226, 226, 243, 243, 257, 257, 264, 264, 272, 272, 286, 286, 294, 294, 296, 296, 314, 314, 329, 329, 343, 343, 350, 350, 376, 376, 378, 378, 400, 400, 426, 426, 816, 816, 826, 826, 845, 845, 858, 858, 860, 860, 869, 869, 886, 886, 896, 896], "q = (0, 0, 1/2)": [36, 36, 43, 43, 57, 57, 73, 73, 77, 77, 91, 91, 96, 96, 113, 113, 144, 144, 147, 147, 170, 170, 180, 180, 232, 232, 252, 252, 262, 262, 273, 273, 277, 277, 285, 285, 295, 295, 302, 302, 310, 310, 316, 316, 340, 340, 353, 353, 365, 365, 386, 386, 406, 406, 433, 433, 815, 815, 824, 824, 845, 845, 860, 860, 862, 862, 868, 868, 881, 881, 902, 902], "q = (0, 1/2, 1/2)": [41, 41, 50, 50, 60, 60, 72, 72, 76, 76, 94, 94, 97, 97, 102, 102, 137, 137, 161, 161, 165, 165, 186, 186, 237, 237, 243, 243, 262, 262, 264, 264, 272, 272, 278, 278, 302, 302, 306, 306, 314, 314, 318, 318, 346, 346, 351, 351, 366, 366, 385, 385, 393, 393, 441, 441, 818, 818, 825, 825, 851, 851, 853, 853, 862, 862, 868, 868, 879, 879, 900, 900], "q = (1/2, 0, 1/2)": [46, 46, 61, 61, 73, 73, 80, 80, 84, 84, 87, 87, 100, 100, 113, 113, 133, 133, 150, 150, 163, 163, 179, 179, 229, 229, 242, 242, 255, 255, 259, 259, 267, 267, 276, 276, 294, 294, 306, 306, 315, 315, 334, 334, 343, 343, 356, 356, 368, 368, 390, 390, 396, 396, 418, 418, 818, 818, 826, 826, 846, 846, 858, 858, 866, 866, 869, 869, 879, 879, 899, 899], "q = (1/2, 1/2, 1/2)": [52, 52, 66, 66, 67, 67, 79, 79, 81, 81, 93, 93, 96, 96, 119, 119, 131, 131, 150, 150, 165, 165, 177, 177, 234, 234, 239, 239, 250, 250, 254, 254, 272, 272, 284, 284, 291, 291, 308, 308, 313, 313, 318, 318, 353, 353, 357, 357, 378, 378, 382, 382, 404, 404, 412, 412, 816, 816, 826, 826, 846, 846, 859, 859, 866, 866, 866, 866, 890, 890, 890, 890]}, "dispersion_cm-1": {"(ζ, 0, 0)": {"ζ = 0": [0, 0, 0, 47, 55, 62, 70, 71, 77, 87, 88, 89, 94, 100, 104, 123, 136, 144, 150, 156, 165, 168, 169, 180, 239, 240, 245, 249, 255, 258, 268, 273, 274, 277, 282, 285, 291, 297, 305, 308, 309, 313, 323, 327, 341, 343, 346, 353, 363, 371, 391, 404, 404, 405, 412, 427, 816, 820, 822, 826, 845, 848, 852, 854, 864, 865, 868, 868, 869, 889, 896, 905], "ζ = 1/4*": [19, 37, 38, 51, 62, 64, 74, 76, 78, 83, 83, 93, 97, 98, 108, 116, 131, 139, 152, 155, 162, 165, 167, 178, 233, 239, 245, 246, 254, 262, 262, 263, 268, 279, 284, 288, 292, 299, 301, 303, 311, 317, 330, 334, 338, 344, 344, 352, 359, 373, 384, 386, 402, 414, 417, 429, 817, 821, 823, 825, 843, 849, 853, 855, 863, 864, 868, 873, 875, 881, 895, 905], "ζ = 1/2": [22, 38, 55, 63, 66, 68, 73, 79, 82, 83, 89, 95, 96, 96, 106, 117, 128, 139, 139, 154, 162, 165, 165, 177, 235, 236, 244, 250, 252, 253, 254, 262, 273, 278, 283, 283, 291, 292, 293, 307, 318, 318, 326, 339, 340, 343, 357, 357, 357, 368, 375, 387, 396, 401, 422, 436, 817, 820, 825, 826, 842, 851, 851, 858, 862, 866, 868, 869, 879, 882, 893, 905]}, "(0, ζ, 0)": {"ζ = 0": [0, 0, 0, 47, 55, 62, 70, 70, 76, 87, 88, 89, 94, 100, 104, 123, 139, 144, 149, 156, 165, 168, 169, 180, 239, 245, 249, 249, 257, 267, 273, 274, 274, 277, 282, 284, 293, 294, 297, 308, 309, 313, 313, 323, 343, 344, 346, 354, 362, 371, 389, 391, 404, 405, 423, 438, 814, 822, 822, 826, 844, 852, 854, 859, 864, 865, 868, 868, 874, 883, 896, 900], "ζ = 1/4*": [18, 21, 34, 43, 56, 60, 68, 71, 74, 84, 89, 92, 98, 98, 102, 118, 133, 144, 158, 158, 165, 168, 169, 177, 240, 245, 248, 248, 255, 266, 268, 270, 274, 277, 285, 285, 290, 298, 300, 304, 308, 317, 320, 321, 342, 343, 347, 352, 367, 374, 387, 392, 398, 402, 428, 437, 815, 820, 824, 826, 844, 850, 854, 860, 860, 864, 869, 870, 875, 882, 896, 899], "ζ = 1/2": [32, 32, 38, 38, 60, 60, 72, 72, 76, 76, 89, 89, 97, 97, 109, 109, 137, 137, 162, 162, 168, 168, 170, 170, 244, 244, 246, 246, 258, 258, 266, 266, 276, 276, 286, 286, 295, 295, 302, 302, 314, 314, 322, 322, 340, 340, 348, 348, 379, 379, 383, 383, 399, 399, 434, 434, 818, 818, 826, 826, 846, 846, 856, 856, 863, 863, 870, 870, 879, 879, 897, 897]}, "(0, 0, ζ)": {"ζ = 0": [0, 0, 0, 47, 55, 62, 70, 72, 80, 87, 88, 89, 94, 100, 104, 123, 136, 144, 149, 156, 165, 168, 175, 180, 240, 245, 249, 255, 255, 258, 267, 273, 274, 277, 282, 285, 291, 297, 306, 308, 309, 313, 313, 323, 341, 343, 345, 346, 363, 371, 391, 404, 404, 404, 405, 449, 814, 816, 822, 826, 844, 848, 852, 854, 865, 868, 868, 869, 874, 889, 896, 905], "ζ = 1/4*": [20, 21, 39, 48, 58, 60, 63, 64, 82, 82, 91, 93, 94, 102, 104, 120, 138, 144, 149, 152, 167, 171, 173, 182, 232, 244, 246, 256, 259, 265, 266, 270, 273, 278, 279, 294, 295, 295, 301, 306, 307, 312, 313, 323, 338, 341, 347, 352, 360, 377, 382, 395, 401, 408, 419, 444, 814, 816, 823, 825, 844, 847, 855, 856, 863, 866, 868, 869, 876, 886, 898, 904], "ζ = 1/2": [36, 36, 43, 43, 57, 57, 73, 73, 77, 77, 91, 91, 96, 96, 113, 113, 144, 144, 147, 147, 170, 170, 180, 180, 232, 232, 252, 252, 262, 262, 273, 273, 277, 277, 285, 285, 295, 295, 302, 302, 310, 310, 316, 316, 340, 340, 353, 353, 365, 365, 386, 386, 406, 406, 433, 433, 815, 815, 824, 824, 845, 845, 860, 860, 862, 862, 868, 868, 881, 881, 902, 902]}}, "density_of_states": {"bin_width_cm-1": 50, "percent_of_modes": [4, 15, 7, 8, 6, 14, 11, 9, 4, 0, 0, 0, 0, 0, 0, 0, 8, 13, 1]}, "mean_frequency_cm-1": 366, "mean_frequency_by_element_cm-1": {"Li": 324, "I": 232, "O": 409}, "debye_temperature_of_the_mean_frequency_K": 701, "widest_gap_cm-1": 364, "branch_groups": [{"branches": 24, "range_cm-1": [0, 186], "kinetic_energy_percent": {"O": 63, "I": 35}}, {"branches": 32, "range_cm-1": [224, 450], "kinetic_energy_percent": {"O": 59, "Li": 36}}, {"branches": 4, "range_cm-1": [814, 827], "kinetic_energy_percent": {"O": 97}}, {"branches": 12, "range_cm-1": [842, 905], "kinetic_energy_percent": {"O": 86, "I": 14}}], "zero_point_energy_meV_per_atom": 68.0, "vibrational_free_energy_meV_per_atom": {"50 K": 68, "100 K": 65, "200 K": 52, "298 K": 32, "600 K": -65, "1000 K": -249}, "vibrational_entropy_J_per_K_mol_atoms": {"50 K": 2.8, "100 K": 7.5, "200 K": 16.3, "298 K": 23.2, "600 K": 37.9, "1000 K": 49.9}, "isochoric_heat_capacity_J_per_K_mol_atoms": {"50 K": 4.6, "100 K": 9.5, "200 K": 15.6, "298 K": 18.8, "600 K": 22.8, "1000 K": 24.1}, "isochoric_specific_heat_at_298_K_J_per_g_K": 0.571, "mean_on_site_force_constant_N_per_m": {"Li": 45, "I": 1003, "O": 244}, "rms_displacement_along_one_axis_at_298_K_Å": null, "rms_displacement_along_one_axis_at_0_K_Å": null, "rms_displacement_by_axis_at_298_K_Å": null}, "structure": {"cell": {"a": 5.264, "b": 8.531, "c": 8.355, "beta": 112.83}, "sites": [["Li", "4e", 0.0821, 0.0362, 0.333], ["I", "4e", 0.3523, 0.7048, 0.5702], ["O", "4e", 0.1313, 0.6287, 0.0208], ["O", "4e", 0.2469, 0.5787, 0.3873], ["O", "4e", 0.3032, 0.2339, 0.3724], ["O", "4e", 0.3283, 0.6024, 0.7481]], "relaxed_in": "r²SCAN", "starting_structure": "a measured one from the Crystallography Open Database"}, "ground_state": {"method": "r²SCAN", "program": "dft", "energy_above_hull_meV_per_atom": 151, "magnetic_order": "none"}, "notes_on_the_results": {"notes": ["The zone's boundary is listed only where a wave doubles the cell. The softest mode there has 74% of its kinetic energy on O and 26% on I. O moves furthest.", "A mode at Γ or on the zone's boundary is too soft, beside the calculation's noise, to be sure of its frequency or that it's real, so the displacements are unsettled and may be far off, and the sums at 50 to 200 K are less sure than the rest."]}, "run_times": {"this_property": ["r²SCAN single point (24 atoms, 48 k-points): 26 s on 4 vCPUs (AMD EPYC).", "r²SCAN single point, 163 runs: from 7 s (24 atoms, 48 k-points) to 67 s (48 atoms, 24 k-points) on 16 vCPUs, summing to 47 min.", "r²SCAN DFPT permittivity and Born charges with their ground state (24 atoms, 48 k-points, further k-points of its own for the field's response): 30 s on 16 vCPUs (AMD EPYC).", "phonopy, phonon spectrum and thermal properties from given force constants (24 atoms): 7 s on 4 vCPUs (AMD EPYC).", "phonopy, phonon density of states from given force constants (24 atoms): 4 s on 4 vCPUs (AMD EPYC).", "phonopy, phonon dispersion from given force constants (24 atoms): 2 s on 4 vCPUs (AMD EPYC).", "Together these used 13 vCPU-hours."]}}